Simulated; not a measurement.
{"formula": "Cu2CdSiS4", "space_group": "Pmn2_1", "property": "point defect", "of": {"defect": "Cu on Si's site"}, "method": {"name": "HSE06 supercell at one k-point, with the atoms held where r²SCAN left them after a search in PBEsol, and corrected for its size", "program": "VASP 6.6.1, with our DFT code for the band gap and the permittivities, and pydefect 0.10.1 for the correction", "known_error": "This sort of defect wasn't checked systematically, but donors' levels deeper than 0.1 eV were 0.3 eV from measured ones on average, and anion vacancies' 0.5 eV."}, "notes": ["Charges from +1 to −3 were calculated, in a supercell of 64 atoms whose images lie 11.8 Å apart. There, at one mean-value k-point, away from Γ, VASP relaxed 13 defect structures with PBEsol, and then, with r²SCAN, the best at each charge that the defect held. A relaxation stops, often at its first step in the second functional, once it is predicted to gain under 4 meV more in the first or 8 meV in the second, and that gain is counted. One that runs out of steps may have up to 50 meV left. The size correction (after Kumagai and Oba) uses a static permittivity of 8.5 to 9.7 by axis.", "VASP then ran HSE06 on six of the defect's structures and on the perfect cell, with the atoms held. Those are the states that were stable in r²SCAN or might become so, and the hybrid hasn't tested any other charge. The valence-band top is the perfect cell's highest level, moved by r²SCAN's step from its k-point to the true top, and the gap of 2.3 eV is HSE06's by our DFT code.", "Each charge's spin was chosen in PBEsol, at a k-point that splits degenerate levels, so a higher one may be the true one. Only the nearest neighbours are listed, so longer bonds may be left out.", "The remaining notes are on the crystal's structure and ground state.", "r²SCAN puts Cu's and Ag's filled d levels too high, so such a compound's gap is typically 0.6 to 1.1 eV too narrow, and can close."], "caution": "Some of these results are doubtful; see the notes after them.", "structure": {"cell": {"a": 7.611, "b": 6.44, "c": 6.239}, "sites": [["Cu", "4b", 0.2484, 0.1752, 0], ["Cd", "2a", 0, 0.3468, 0.4969], ["Si", "2a", 0, 0.6809, 0.9934], ["S", "2a", 0, 0.359, 0.9042], ["S", "2a", 0, 0.7086, 0.3361], ["S", "4b", 0.2238, 0.8405, 0.8653]], "relaxed_in": "r²SCAN", "starting_structure": "a calculated one from the Materials Project"}, "values": {"host_band_gap_eV": 2.33, "stable_charges": [0, -1, -2, -3], "further_charges_may_be_stable": true, "transition_levels": [{"charges": "0/-1", "above_valence_band_eV": 0.43, "below_conduction_band_eV": 1.9}, {"charges": "-1/-2", "above_valence_band_eV": 1.17, "below_conduction_band_eV": 1.17}, {"charges": "-2/-3", "above_valence_band_eV": 2.16, "below_conduction_band_eV": 0.17}]}, "ground_state": {"method": "r²SCAN", "program": "our DFT code", "energy_above_hull_meV_per_atom": 0, "magnetic_order": "none"}, "notes_on_the_results": {"notes": ["A charge of +1 isn't counted, since its last carriers may belong to the host, and stay near the defect only in so small a cell. But it may be a real state of the defect.", "As the Fermi level rises through the gap, the defect's charge seems to go from +1 to 0, then −1, then −2, then −3. (+1/0) isn't settled, and came out 0.00 eV above the valence-band top and 2.33 eV below the conduction-band bottom. (0/−1) lies 0.43 eV above the valence-band top and 1.90 eV below the conduction-band bottom. (−1/−2) lies 1.17 eV above the valence-band top and 1.17 eV below the conduction-band bottom. (−2/−3) lies 2.16 eV above the valence-band top and 0.17 eV below the conduction-band bottom.", "Counting from the valence-band top, the study from r²SCAN's energies, in the same gap, has (0/−1) at 1.02 eV; (−1/−2) at 1.66 eV. Not all of that study's levels are settled.", "At a charge of −3, it has 4 S at 2.26 Å, where Si had 4 S at 2.14 Å. At a charge of −2, with one unpaired electron and 49% of the atoms' spin on one Cu, it has 4 S at 2.26 Å, where Si had 4 S at 2.14 Å. At a charge of −1, with two unpaired electrons, it has 4 S at 2.22 to 2.25 Å, where Si had 4 S at 2.14 Å. At a charge of 0, with one unpaired electron and 43% of the atoms' spin on one Cu and three S, it has 4 S at 2.21 to 2.25 Å, where Si had 4 S at 2.14 Å. At a charge of +1, it has 4 S at 2.20 to 2.25 Å, where Si had 4 S at 2.14 Å.", "Where Cu has a partly filled d or f shell, its levels are less sure, since its structures and spins are r²SCAN's, and a hybrid too can misplace such a shell. That near the conduction-band bottom, and at so high a charge, (−2/−3) may not lie in the gap at all, given the error of the correction for the cell's size."]}, "run_times": {"this_property": ["Our DFT code, r²SCAN single point (16 atoms, 36 k-points): 34 s on 4 vCPUs (Intel Xeon).", "Our DFT code, HSE06 single point with band energies (16 atoms, 54 k-points, bands at 1 k-point): 2.4 min on 16 vCPUs (Intel Xeon).", "Our DFT code, r²SCAN single point with band energies (16 atoms, 64 k-points, bands at 4 k-points): 17 s on 4 vCPUs (AMD EPYC).", "Our DFT code, r²SCAN DFPT Γ-point phonons, permittivity and Born charges with their ground state (16 atoms, 72 k-points, 72-point k-mesh for the density and further k-points of its own for the field's response): 86 s on 16 vCPUs (AMD EPYC).", "pydefect, finite-size charge corrections, 25 runs: 2 to 3 s each on 4 vCPUs, summing to 69 s.", "Its runs, timed or not, include those on the perfect crystal, and the semilocal search for the defect's structures."]}}